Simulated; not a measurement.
{"formula": "Hf4AlN2", "space_group": "Cmcm", "property": "Bader charges", "method": {"name": "r²SCAN, with Bader's analysis of the density", "program": "our DFT code", "known_error": "In our tests on over 100 crystals, our DFT code's and VASP's mean charges of an element differed by 0.01 e in the median, and by about 0.3 e at most, in perchlorates, where our DFT code's match a calculation with all the electrons."}, "notes": ["Sites are numbered by element in the order of the structure's list, and are given only where an element's atoms differ by 0.05 e or more.", "A Bader charge is not an oxidation state: in a salt it's usually smaller, and in an alloy it also counts how the atoms share the space.", "Our own script averages the atoms' charges, and gives any maximum of the density on a bond between two like atoms of a non-metal or metalloid to those atoms.", "Electrons between the atoms, as in an electride, count as an atom's unless the density has a maximum there.", "The values leave out spin–orbit coupling."], "structure": {"cell": {"a": 3.31, "b": 11.13, "c": 11.482}, "sites": [["Hf", "4a", 0, 0, 0], ["Hf", "4c", 0, 0.4163, 0.25], ["Hf", "8f", 0, 0.2633, 0.6057], ["Al", "4c", 0, 0.1072, 0.25], ["N", "8f", 0, 0.3667, 0.0607]], "relaxed_in": "r²SCAN", "starting_structure": "a calculated one from the Alexandria database"}, "values": {"mean_charges_e": {"Hf": 1.32, "Al": -1.32, "N": -1.99}, "charges_of_unlike_sites_e": {"Hf1": 1.72, "Hf2": 0.9, "Hf3": 1.34}, "mean_basin_volumes_Å3": {"Hf": 14.9, "Al": 21.5, "N": 12.4}}, "ground_state": {"method": "r²SCAN", "program": "our DFT code", "energy_above_hull_meV_per_atom": 71, "magnetic_order": "none"}, "run_times": {"this_property": ["Our DFT code, r²SCAN single point with Bader charges (14 atoms, 450 k-points): 22 s on 16 vCPUs (AMD EPYC)."]}}